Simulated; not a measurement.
{"formula": "LaSi10", "space_group": "P6_3/mmc", "property": "surface energy and work function", "of": {"face": "(1 0 -1 0)", "terminations": ["2 Si, with 2 Si at 0.34 Å and Si at 1.14 Å beneath it as cut", "Si, with La at 0.40 Å beneath it as cut"]}, "method": {"name": "r²SCAN on a slab", "program": "dft", "known_error": "In our r²SCAN tests, work functions were 0.2 eV too low on average and up to 0.7 (37 faces of 16 crystals), and five elements' mean surface energies within 21% of measurement; compounds' are untested."}, "notes": ["The surface stress is rough: in our test on one face of a metal, it went from 0.8 to 1.9 N/m with the mesh and the thickness.", "The cut breaks 19.8 La–Si (3.16 to 3.43 Å) and 15.4 Si–Si (2.37 to 2.78 Å) bonds per nm², for the two new faces together.", "The slab's two sides differ, so its energy and stress are their means, and any pair of numbers is in the order of the terminations.", "The slab is bare and stoichiometric. A learned potential (PET-OMat) chose its cut and starting positions, from which r²SCAN relaxed it, with its middle held. A reconstruction may have been missed, and no other thickness was tried."], "caution": "Some of these results are doubtful; see the notes after them.", "values": {"mean_surface_energy_J_per_m2": 0.83, "work_function_eV": [4.56, 3.61], "mean_tensile_surface_stress_averaged_over_directions_N_per_m": 1.8, "outer_atoms_move_out_from_slab_middle_A": [{"Si": 0.09}, {"Si": -0.2}]}, "structure": {"cell": {"a": 9.606, "c": 4.737}, "sites": [["La", "2c", "1/3", "2/3", 0.25], ["Si", "2b", 0, 0, 0.25], ["Si", "6h", 0.1427, 0.2854, 0.25], ["Si", "6h", 0.5234, 0.0468, 0.25], ["Si", "6h", 0.8159, 0.6318, 0.25]], "relaxed_in": "r²SCAN", "starting_structure": "a calculated one from the Open Quantum Materials Database", "slab": {"atoms": 44, "thickness_A": 16.6, "surface_cell": {"a": 4.74, "b": 9.61, "gamma": 90.0}}}, "ground_state": {"method": "r²SCAN", "program": "dft", "energy_above_hull_meV_per_atom": 281, "magnetic_order": "none"}, "notes_on_the_results": {"notes": ["The final run, on a finer mesh than the relaxation's, leaves forces of up to 0.09 eV/Å, so the moves are rough."]}, "run_times": {"this_property": ["The learned potential PET-OMat, first guess at the structure, which DFT may not use (22 atoms): 9 s on 4 vCPUs (AMD EPYC).", "The learned potential PET-OMat, screening and relaxations of candidate slabs, 3 runs (at most 112 atoms): from 94 s (1 face) to 5.0 min (10 faces) on 16 vCPUs, summing to 9.2 min.", "r²SCAN relaxation in a fixed cell, 4 runs (cell with vacuum): from 22 s (66 atoms, 16 k-points, 4 steps) to 1.7 min (88 atoms, 16 k-points, 7 steps) on 16 vCPUs (AMD EPYC), summing to 4.0 min.", "r²SCAN single point, 8 runs: from 10 s (22 atoms, 504 k-points) to 72 s (88 atoms, 36 k-points, cell with vacuum) on 16 vCPUs (AMD EPYC), summing to 5.0 min.", "Together these used 4.9 vCPU-hours.", "These runs were for 4 cuts of its faces together."]}}